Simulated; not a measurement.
{"formula": "C28H14F10N4", "space_group": "P-1", "property": "spin–orbit splittings at the band edges", "method": {"name": "r²SCAN with spin–orbit coupling", "program": "dft", "known_error": "In our tests on 11 semiconductors with no atom heavier than tellurium, r²SCAN's split-off energies were typically 5% under the measured ones (in Carrier and Wei, arXiv:cond-mat/0403409), while its gaps are usually too narrow, and its spin splittings have had only one test against measurement (Sakano et al., arXiv:1205.3005)."}, "notes": ["The bands, and so the gap, were made self-consistent with spin–orbit coupling, with no atom moved.", "The crystal has an inversion, which with time reversal keeps every level twofold, so no band's spins are split.", "Coordinates of k are in the reciprocal axes of the conventional cell.", "The remaining notes are on the crystal's structure and ground state.", "In a crystal of molecules, the gap in r²SCAN+rVV10 was typically 35 to 45% narrower than by G₀W₀ in our tests."], "structure": {"cell": {"a": 7.24, "b": 7.512, "c": 11.567, "alpha": 96.77, "beta": 90.73, "gamma": 109.05}, "sites": [["C", "2i", 0.0281, 0.4445, 0.3167], ["C", "2i", 0.0223, 0.1858, 0.4292], ["C", "2i", 0.0189, 0.4822, 0.7795], ["C", "2i", 0.034, 0.7506, 0.6748], ["C", "2i", 0.1465, 0.8698, 0.7708], ["C", "2i", 0.1331, 0.6048, 0.8717], ["C", "2i", 0.1952, 0.7988, 0.8674], ["C", "2i", 0.3537, 0.1718, 0.1956], ["C", "2i", 0.3611, 0.3195, 0.132], ["C", "2i", 0.4317, 0.0533, 0.3732], ["C", "2i", 0.4394, 0.21, 0.3089], ["C", "2i", 0.4516, 0.5071, 0.1817], ["C", "2i", 0.4638, 0.4533, 0.705], ["C", "2i", 0.4687, 0.6008, 0.6423], ["H", "2i", 0.1193, 0.2937, 0.4943], ["H", "2i", 0.2822, 0.0256, 0.1579], ["H", "2i", 0.296, 0.2884, 0.0439], ["H", "2i", 0.3553, 0.9084, 0.332], ["H", "2i", 0.3939, 0.3077, 0.6656], ["H", "2i", 0.4024, 0.5735, 0.5547], ["H", "2i", 0.4568, 0.6226, 0.1322], ["N", "2i", 0.0376, 0.9895, 0.5532], ["N", "2i", 0.4882, 0.9168, 0.5232], ["F", "2i", 0.0434, 0.7041, 0.2158], ["F", "2i", 0.1372, 0.5676, 0.4039], ["F", "2i", 0.2127, 0.0574, 0.7731], ["F", "2i", 0.1837, 0.5374, 0.9638], ["F", "2i", 0.3047, 0.9167, 0.9561]], "relaxed_in": "r²SCAN+rVV10", "starting_structure": "a measured one from the Crystallography Open Database"}, "values": {"r²SCAN_gap_without_the_coupling_eV": 2.25, "r²SCAN_gap_with_the_coupling_eV": 2.25, "valence_top_at": "zone-boundary point k = (0, 0.5, 0)", "conduction_bottom_at": "zone-boundary point k = (0, 0.5, −0.5)", "valence_spin_splitting_meV": 0, "valence_spin_splitting_coefficient_α_eV_Å": 0, "conduction_spin_splitting_meV": 0, "conduction_spin_splitting_coefficient_α_eV_Å": 0}, "ground_state": {"method": "r²SCAN+rVV10", "program": "dft", "energy_above_hull_meV_per_atom": 406, "magnetic_order": "none"}, "notes_on_the_results": {"notes": ["Without the coupling, neither edge is a threefold level that lies clear of the other bands, so no split-off energy is given.", "The remaining notes are on the crystal's structure and ground state.", "Its volume ends 6% smaller than in the measured structure from which it began. The calculation leaves out thermal and zero-point expansion."]}, "run_times": {"this_property": ["r²SCAN single point, 2 runs (56 atoms): 14 s (18 k-points) and 19 s (75 k-points) on 16 vCPUs (Intel Xeon).", "r²SCAN single point with band energies, 3 runs (56 atoms, 18 k-points): from 14 s (bands at 15 k-points) to 49 s (bands at 95 k-points) on 16 vCPUs (Intel Xeon), summing to 84 s.", "r²SCAN+SOC single point with band energies (56 atoms, 18 k-points, with a search for the band edges over many further k-points): 56 s on 16 vCPUs (Intel Xeon).", "Together these used 46 vCPU-minutes."]}}